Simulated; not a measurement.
{"formula": "C6H4MoN6O8Zn2", "space_group": "I-42m", "property": "relaxed structure and formation energy", "method": {"name": "r²SCAN+rVV10", "program": "dft", "known_error": "On molecular and organic crystals with hydrogen in our tests, none with a Hubbard U, it put 14 formation energies 0.1 eV per atom below their measured enthalpies, and made volumes 5% too small, on average. Its competing phases and elements may have used any of our builds. Put on one zero, their energies agreed within 0.13 meV per atom in nine of ten, but about one magnetic run in fifty ended in another state."}, "notes": ["DFT took every step of the relaxation. No distortion of lower symmetry was looked for, except any that an order of spins or orbitals brings, so the crystal may be unstable against one.", "The hull is built from a list of measured and predicted phases of these elements, in the same method. Most of those were relaxed by a learned potential and then loosely by DFT, which in a few left the potential's cell as it was.", "In our tests the cohesive energies of 22 transition metals missed by 0.4 eV per atom on average, and a compound carries its elements' errors in proportion.", "An organic compound can lie far above the hull and still keep, since its bonds change only over high barriers.", "The groups are judged by their atoms' distances, and leave out bonds to metals.", "A label such as C1 counts that element's sites, in the structure's order.", "Our list of phases has no other structure of this formula, so none was compared.", "The gap in r²SCAN+rVV10 is typically 20 to 30% too narrow, by our tests."], "caution": "Some of these results are doubtful; see the notes after them.", "values": {"formation_energy_eV_per_atom": -0.527, "energy_above_hull_meV_per_atom": 407, "cohesive_energy_eV_per_atom": 4.84, "band_gap_eV": 2.76, "gap_is_direct": true, "least_direct_gap_eV": 2.76, "density_g_per_cm3": 1.98, "volume_Å3_per_atom": 15.96, "magnetic_order": "none", "covalent_groups_of_non_metals_per_formula_unit": {"C3H2N3O2": 2}, "dimensions_of_bonding": 3, "is_polar": false, "nearest_neighbours_Å": {"C–H": 1.08, "O–N": 1.23, "C–N": 1.34, "Mo–O": 1.76, "Zn–O": 1.96}, "neighbours": {"Zn": "4 O (2 at 1.96 and 2 at 2.68 Å) and 2 N at 1.98 Å [ZnO₂N₂ tetrahedron, angles 96 to 123°]", "Mo": "4 O at 1.76 Å [MoO₄ tetrahedron]", "C1": "3 N (2 at 1.34 and 1 at 1.41 Å)", "C2": "1 H at 1.08 Å, 1 N at 1.36 Å and 1 C at 1.39 Å (N–C–C 108°)", "O1": "1 Mo at 1.76 Å and 1 Zn at 1.96 Å (Mo–O–Zn 143°)", "O2": "1 N at 1.23 Å and 1 Zn at 2.68 Å (N–O–Zn 106°)", "N1": "2 O at 1.23 Å (125° apart) and 1 C at 1.41 Å", "N2": "2 C at 1.34 and 1.36 Å (104° apart) and 1 Zn at 1.98 Å", "H": "1 C at 1.08 Å"}, "shortest_distances_of_other_pairs_Å": {"Zn–C": 2.94, "Zn–Mo": 3.53}, "lowest_mixture_of_other_formulas": [{"formula": "NH4CH2O2N", "space_group": "Ibam", "share_of_atoms": 0.272, "formation_energy_eV_per_atom": -0.731, "structure_is_from": "the Materials Project"}, {"formula": "ZnCO3", "space_group": "R-3c", "share_of_atoms": 0.247, "formation_energy_eV_per_atom": -1.623, "structure_is_from": "the Materials Project"}, {"formula": "N2", "space_group": "P4_2/mnm", "share_of_atoms": 0.173, "formation_energy_eV_per_atom": -0.047, "structure_is_from": "the Materials Project"}, {"formula": "Zn2Mo3O8", "space_group": "P6_3mc", "share_of_atoms": 0.161, "formation_energy_eV_per_atom": -2.039, "structure_is_from": "OQMD"}, {"formula": "C", "share_of_atoms": 0.148}], "energy_above_that_mixture_meV_per_atom": 407}, "structure": {"cell": {"a": 13.577, "c": 9.349}, "sites": [["Zn", "8f", 0.3052, 0, 0], ["Mo", "4d", 0, 0.5, 0.25], ["C", "8i", 0.1655, 0.1655, 0.0029], ["C", "16j", 0.1621, 0.2345, 0.7986], ["O", "16j", 0.0424, 0.4017, 0.1433], ["O", "16j", 0.0744, 0.1881, 0.2034], ["N", "8i", 0.141, 0.141, 0.1456], ["N", "16j", 0.1188, 0.2357, 0.9294], ["H", "16j", 0.1392, 0.2842, 0.7149]], "relaxed_in": "r²SCAN+rVV10", "before_relaxation": {"source": "a measured one from the Crystallography Open Database", "space_group": "I-42m", "cell": {"a": 13.627, "c": 10.025}, "sites": [["Zn", "8f", 0.3112, 0, 0], ["Mo", "4d", 0, 0.5, 0.25], ["C", "8i", 0.1639, 0.1639, 0.0109], ["C", "16j", 0.1887, 0.2599, 0.8572], ["O", "16j", 0.0195, 0.3951, 0.153], ["O", "16j", 0.0473, 0.1589, 0.1759], ["N", "8i", 0.1199, 0.1199, 0.1309], ["N", "16j", 0.1266, 0.2436, 0.9597], ["H", "16j", 0.184, 0.3112, 0.7963]]}}, "measured": ["The calculation began from the structure of COD 7109512 (Chem.Commun., 2013, doi:10.1039/c3cc42904k)."], "notes_on_the_results": {"notes": ["The crystal's relaxation moved far from the starting structure.", "Its volume ends 7% smaller and its cell's c ends 7% shorter than in the measured structure from which it began.", "Through its 4 O, Zn shares corners with 2 Mo. Through its 4 O, Mo shares corners with 4 Zn. That count leaves out C and N.", "Started from a learned potential's guess instead, DFT ends with 44 of the 54 atoms over 0.15 Å from the places that are given, by up to 1.14 Å for H, in a cell that is strained by up to 5%. That is 9 meV higher for all 54 atoms together.", "The formation energy is relative to hcp Zn, bcc Mo, graphite, O₂ molecules, N₂ molecules and H₂ molecules.", "No moments survive from a start with parallel spins.", "The band gap is direct, at the zone-boundary point k = (1, 0, 0). Here k is in the reciprocal axes of the conventional cell."]}, "run_times": {"relaxation_and_ground_state": ["The learned potential PET-MAD, first guess at the structure, which DFT may not use (54 atoms): 20 s on 4 vCPUs (AMD EPYC).", "r²SCAN+rVV10 single point, 4 runs (54 atoms): from 21 s (45 k-points) to 34 s (3×3×3 k-mesh, spin-polarised) on 16 vCPUs (AMD EPYC), summing to 1.7 min.", "r²SCAN+rVV10 relaxation, 3 runs (54 atoms): from 22 s (2×2×2 k-mesh, 12 steps) to 61 s (3×3×3 k-mesh, 12 steps) on 16 vCPUs (AMD EPYC), summing to 2.2 min.", "r²SCAN+rVV10 single point with band energies, 3 runs (54 atoms, 3×3×3 k-mesh): from 28 s (bands at 11 k-points) to 64 s (bands at 36 k-points) on 16 vCPUs (AMD EPYC), summing to 2.1 min.", "Together these used 99 vCPU-minutes."]}}